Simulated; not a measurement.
{"formula": "YAu6Al", "space_group": "C2/m", "property": "orbital make-up of the electronic states", "method": {"name": "r²SCAN, with Löwdin's projections of the states", "program": "our DFT code", "known_error": "In our tests on 61 crystals, our DFT code and VASP agreed within 0.05 eV on a centre and 1 point on a share nine times in ten, but another choice of orbitals often changes a share by 10 to 60% of itself, and typically moves a centre by 0.1 eV, or by 0.3 for an early metal's d and 0.7 for a metal's p."}, "notes": ["Our DFT code projects the states on free atoms' orbitals, made orthogonal by Löwdin's method, and our own script averages over energy, so counts and shares are approximate.", "A shell's centre is the mean energy of the middle 80% of its filled states, over all its element's atoms, and its marks are the means around their 10% and 90% points. Its count includes its share of the bonds, so a formally empty shell has one too.", "Energies are from the Fermi level, and states are counted down to −12 eV, or −17 for Y 4d and Al 3p. A shell may have gaps between its marks, so its centre is a mean and needn't be a level. Weight in a distant band can pull a mark far out, and the centre too.", "Densities of states are of both spins, and are converged to about 5%, except beside narrow peaks and in dips. Those at the Fermi level are averaged over about 0.1 eV, so beside a steep edge they take in its tail.", "The rest of the states lies in shells that aren't named, such as most elements' outer s, or in no orbital, as between the atoms. Most metals' empty p shells aren't projected on, so their neighbours' counts and shares take in part of that weight.", "The d shell of Y is wide enough to take in part of the neighbours' states, so its weight in the filled states and at the Fermi level can be too high.", "These states are calculated without spin–orbit coupling, which would split Au 5d."], "values": {"filled_shells": {"Y 4d": {"electrons_per_atom": 2.3, "centre_eV": -3.36, "lower_mark_eV": -6.6, "upper_mark_eV": -0.4}, "Au 5d": {"electrons_per_atom": 9.7, "centre_eV": -4.82, "lower_mark_eV": -6.5, "upper_mark_eV": -3.1}, "Al 3p": {"electrons_per_atom": 2.5, "centre_eV": -4.27, "lower_mark_eV": -7.6, "upper_mark_eV": -0.5}}, "states_at_the_fermi_level_per_eV_per_atom": 0.29, "mean_states_per_eV_per_atom_in_ranges_from_the_fermi_level": {"−1.5 to 0 eV": 0.33, "−0.3 to 0 eV": 0.31, "0 to 0.3 eV": 0.27, "0 to 1.5 eV": 0.3}, "shares_at_the_fermi_level_percent": {"Y 4d": 25, "Au 5d": 19, "Al 3p": 18, "the rest": 38}, "states_at_the_fermi_level_per_eV_per_atom_of_its_element": {"Y 4d": 0.57, "Au 5d": 0.073, "Al 3p": 0.41}}, "structure": {"cell": {"a": 9.325, "b": 4.356, "c": 7.875, "beta": 113.73}, "sites": [["Y", "2a", 0, 0, 0], ["Au", "4i", 0.2216, 0, 0.3808], ["Au", "4i", 0.2535, 0, 0.8579], ["Au", "4i", 0.4812, 0, 0.2723], ["Al", "2c", 0, 0, 0.5]], "relaxed_in": "r²SCAN", "starting_structure": "a calculated one from the Alexandria database"}, "ground_state": {"method": "r²SCAN", "program": "our DFT code", "energy_above_hull_meV_per_atom": 58, "magnetic_order": "none"}, "notes_on_the_results": {"notes": ["Within 1.5 eV of the Fermi level the density of states, per eV and atom and averaged over about 0.1 eV, is highest (0.39) at +1.05 eV. Within 1.5 eV of the Fermi level it is lowest (0.23) at +0.60 eV."]}, "run_times": {"this_property": ["Our DFT code, r²SCAN single point with density of states (8 atoms, 10×10×10 k-mesh, 18×18×18 k-mesh for the density of states): 76 s on 16 vCPUs (AMD EPYC)."]}}